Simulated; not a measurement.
{"formula": "Sc3InN", "space_group": "Pm-3m", "property": "surface energy and work function", "of": {"face": "(1 1 1)", "terminations": ["N, with Sc3In at 1.29 Å beneath it as cut", "Sc3In, with N at 1.29 Å beneath it as cut"]}, "method": {"name": "r²SCAN on a slab", "program": "dft", "known_error": "In our r²SCAN tests, work functions were 0.2 eV too low on average and up to 0.7 (37 faces of 16 crystals), and five elements' mean surface energies within 21% of measurement; compounds' are untested."}, "notes": ["The surface stress is rough: in our test on one face of a metal, it went from 0.8 to 1.9 N/m with the mesh and the thickness.", "The cut breaks 17.5 Sc–In (3.15 Å), 17.5 Sc–Sc (3.15 Å) and 8.7 Sc–N (2.23 Å) bonds per nm², for the two new faces together.", "The slab's two sides differ, so its energy and stress are their means, and any pair of numbers is in the order of the terminations.", "The slab is bare and stoichiometric. A learned potential (PET-OMat) chose its cut and starting positions, from which r²SCAN relaxed it, with its middle held. A reconstruction may have been missed, and no other thickness was tried."], "structure": {"cell": {"a": 4.455}, "sites": [["Sc", "3c", 0, 0.5, 0.5], ["In", "1a", 0, 0, 0], ["N", "1b", 0.5, 0.5, 0.5]], "relaxed_in": "r²SCAN", "starting_structure": "a measured one from the Crystallography Open Database", "slab": {"atoms": 30, "thickness_A": 15.4, "surface_cell": {"a": 6.3, "b": 6.3, "gamma": 60.0}}}, "values": {"mean_surface_energy_J_per_m2": 1.82, "work_function_eV": [4.48, 3.96], "mean_tensile_surface_stress_averaged_over_directions_N_per_m": 0.2, "outer_atoms_move_out_from_slab_middle_A": [{"N": -0.42}, {"Sc": 0.05, "In": 0.03}]}, "ground_state": {"method": "r²SCAN", "program": "dft", "energy_above_hull_meV_per_atom": 0, "magnetic_order": "none"}, "notes_on_the_results": {"notes": ["Another cut of this face gives 1.8 J/m²."]}, "run_times": {"this_property": ["The learned potential PET-OMat, first guess at the structure, which DFT may not use (5 atoms): 9 s on 4 vCPUs (AMD EPYC).", "The learned potential PET-OMat, screening and relaxations of candidate slabs, 3 runs (at most 112 atoms): from 24 s (1 face) to 63 s (7 faces) on 16 vCPUs (Intel Xeon), summing to 1.9 min.", "r²SCAN relaxation in a fixed cell, 5 runs (cell with vacuum): from 75 s (15 atoms, 81 k-points, 5 steps) to 19 min (60 atoms, 24 k-points, 6 steps) on 16 vCPUs, summing to 31 min.", "r²SCAN single point, 4 runs: from 24 s (5 atoms, 2,535 k-points) to 72 s (15 atoms, 169 k-points, cell with vacuum) on 4 vCPUs (Intel Xeon), summing to 3.7 min.", "r²SCAN single point, 5 runs: from 39 s (30 atoms, 81 k-points, cell with vacuum) to 4.1 min (60 atoms, 45 k-points, cell with vacuum) on 16 vCPUs, summing to 8.4 min.", "Together these used 11 vCPU-hours.", "These runs were for 5 cuts of its faces together."]}}